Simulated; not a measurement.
{"formula": "Mn2VAl", "space_group": "Fm-3m", "property": "relaxed structure and ground state", "method": {"name": "PBE0", "program": "dft", "in_general": "The crystal is relaxed with density functional theory in a plane-wave PAW code, using PBE0, a hybrid functional with a quarter of exact exchange, with spin. DFT starts from a learned potential's guess (PET-MAD or PET-OMat) where that lies near the starting structure, and from the starting structure too where the guess goes far. A few collinear magnetic orders are tried wherever a moment survives, and the relaxation keeps the starting symmetry unless such an order lowers it. All this is at 0 K, for perfectly ordered crystals, without zero-point energy, spin–orbit coupling, a Hubbard U or long-range dispersion forces. Here r²SCAN relaxes each crystal first and searches its magnetic orders. PBE0 then relaxes it again on a coarser k-mesh, and its energy is corrected to the usual mesh by the change that r²SCAN shows between the two. In HSE06, where we tested it, that leaves an error of about 2 meV per atom in an insulator, and up to 20 in a metal. Where both functionals give a crystal no moments and a gap of over 0.15 eV, and r²SCAN shows that the coarser mesh displaces its structure, that is corrected in the same way.", "caveats": ["In a magnetic alloy or element, PBE0 has several states of the d orbitals, and one of lower symmetry may lie below this one. In our tests in HSE06 one did in four of eight such metals, by 0.04 to 0.21 eV per atom."]}, "notes": ["In a magnetic alloy or element, PBE0 has several states of the d orbitals, and one of lower symmetry may lie below this one. In our tests in HSE06 one did in four of eight such metals, by 0.04 to 0.21 eV per atom.", "PBE0 began from r²SCAN's result, and ran on a coarser k-mesh. Its energy is corrected to the usual mesh by the change that r²SCAN shows between the two, which in a metal leaves it uncertain by 5 to 20 meV per atom."], "values": {"volume_Å3_per_atom": 15.1, "density_g_per_cm3": 5.16, "band_gap_eV": 0.0, "magnetic_order": "ferrimagnetic", "net_spin_moment_μB_per_formula_unit": 4.78, "largest_atomic_spin_moment_μB": 3.89}, "structure": {"cell": {"a": 6.228}, "sites": [["Mn", "8c", 0.25, 0.25, 0.25], ["V", "4a", 0, 0, 0], ["Al", "4b", 0.5, 0.5, 0.5]], "relaxed_in": "PBE0", "starting_structure": "a calculated one from the Materials Project", "before_relaxation": {"space_group": "Fm-3m", "cell": {"a": 6.061}, "sites": [["Mn", "8c", 0.25, 0.25, 0.25], ["V", "4a", 0, 0, 0], ["Al", "4b", 0.5, 0.5, 0.5]]}}, "notes_on_the_results": {"notes": ["Relaxed Mn₂VAl: space group Fm-3m, 4 atoms in the primitive cell, 15.10 Å³ per atom, 5.16 g/cm³", "Neighbours: Mn has 4 Al at 2.70 Å, 4 V at 2.70 Å and 6 Mn at 3.11 Å. V has 8 Mn at 2.70 Å and 6 Al at 3.11 Å. Al has 8 Mn at 2.70 Å and 6 V at 3.11 Å.", "Formation energy: −0.391 eV per atom, from antiferromagnetic δ-Mn (space group Im-3m, not its usual form), bcc V (space group Im-3m) and fcc Al (space group Fm-3m).", "Magnetism: ferrimagnetic, with a net moment of 4.78 μB per formula unit (μ₀M = 0.922 T). Spins are opposed in all of the Mn–V pairs at 2.70 Å and in none of the Mn–Mn pairs at 3.11 Å. The moments within atomic spheres, whose radii are about 0.4 of each atom's shortest bond and so grow with it, are Mn 3.89, V −2.51, Al −0.07 μB. This order is the lowest that a search in r²SCAN found from seven collinear starts.", "r²SCAN had relaxed the crystal to 13.87 Å³ per atom.", "Band gap (PBE0): none, so it is a metal."]}, "run_times": {"this_calculation": ["r²SCAN single point, 2 runs (spin-polarised): 14 s (4 atoms, 6×6×6 k-mesh) and 17 s (8 atoms, 256 k-points, light settings) on 4 vCPUs.", "r²SCAN relaxation (4 atoms, 9×9×9 k-mesh, spin-polarised, 7 steps): 13 s on 4 vCPUs (AMD EPYC).", "r²SCAN relaxation, 2 runs (spin-polarised): 8 s (4 atoms, 16×16×16 k-mesh, 5 steps) and 12 s (8 atoms, 392 k-points, 7 steps) on 16 vCPUs (AMD EPYC).", "r²SCAN single point, 9 runs (spin-polarised): from 5 s (4 atoms, 8×8×8 k-mesh, light settings) to 16 s (8 atoms, 256 k-points, light settings) on 4 vCPUs, summing to 86 s.", "PBE0 single point, 2 runs (4 atoms, 432 k-points, spin-polarised): 62 to 97 s each on 16 vCPUs (AMD EPYC).", "PBE0 relaxation (4 atoms, 432 k-points, spin-polarised, 6 steps): 2.8 min on 16 vCPUs (AMD EPYC).", "Together these used 1.7 vCPU-hours."]}}